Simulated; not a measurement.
{"film": "amorphous In–Ga–Zn oxide (In:Ga:Zn = 5:1:6)", "defect": "one added H", "method": "Plane-wave PAW DFT in VASP 6.6.1, with the potentials In_d, Ga_d_GW, Zn, O and H, at 450 eV, in a periodic amorphous cell of about 72 metal atoms, made self-consistent at the one k-point (¼, ¼, ¼). Each run begins with a rough one in PBEsol, which in a charged cell gives a BRMIX warning, as it starts from neutral atoms. Every run is a single point at a structure that r²SCAN relaxed in our DFT code, in a cell that a learned potential had quenched. A defect's structure is a minimum from a search about one site. It needn't be the lowest there, nor its charge the stable one. The cell has one defect for about 100 O, and a uniform background cancels any charge. Its O are matched to the perfect film's by the least movement, which also names any vacant site, and a distance from the defect is from the nearest of that site and its H. r²SCAN and LAK are meta-GGAs, and HSE06 is a screened hybrid. A shift is a core electron's binding energy, as XPS sees it, less its element's mean in the perfect cell. An initial-state shift has no hole, and is that of the depth of r²SCAN's 1s level, for the metals too. A shift with the hole comes from the cost in total energy of taking an electron from one atom's O 1s, In 3d, Ga 2p or Zn 2p shell and out of the cell, while the valence electrons relax, without spin, and the atoms and the other core electrons are held. That cost less the 1s level's depth is set against its mean over eight O, or two atoms of that metal, drawn at random from the perfect cell, and the difference is added to the initial-state shift. A defect's cell is aligned with the perfect one on the levels of the half of the atoms that lie furthest from the defect. The atoms described are any hydroxyl's O, the nearest metal to any H on metal and, where electrons are trapped, the nearby metal or pair of metals whose spheres gain most s electrons in r²SCAN. Beside an H, those must also match the metals that hold the electrons in our DFT code. If that leaves no O or no metal, the most changed one is added, which is that within 4 Å whose 1s level the defect moves most, up or down. In, Ga and Zn count as bonded to O within 2.65, 2.35 and 2.5 Å, and to H within 2.45, 2.2 and 2.25, and H to O within 1.3.", "film's_making": "The film is modelled by 7 cubic, periodic and stoichiometric cells of 162 atoms, with no surface and no hydrogen of their own. A learned potential cooled each from a melt, at 10 K/ps from 1,900 to 700 K, at no pressure. 1 more of this film's cells was dropped for beginning to crystallise. r²SCAN relaxed the cells to zero pressure, though a cube keeps a shear stress of about 1 GPa, and aged them: it put a vacancy (neutral, and +2) or a proton at each O, or a hydride beside each metal atom, relaxed, undid that and relaxed again, and kept any form that was over 0.04 eV lower with no O–O or metal–metal bond. A wider search can still find lower ones. A sputtered or ALD film isn't made so, and its structure may differ.", "known_errors": "An initial-state shift can have the wrong sign beside a defect: in our first 450 or so defects, r²SCAN's hole added 0.4 to 1.0 eV at a hydroxyl, and took 0.3 to 1.0 eV from a metal with trapped electrons, 0.2 ± 0.1 from a hydride's metal and 0.1 ± 0.2 from an O beside a vacancy. Beside a charged defect that was alone, with no free carriers, the shifts would be roughly 0.2 eV higher for each positive charge and lower for each negative one, which can be 100% of them, and that isn't added. The few drawn atoms leave the zero of the shifts with a hole unsure by about 0.04 eV, or 8% of a shift of 0.5 eV. In five defects' cells, a cutoff of 600 eV or four k-points moved r²SCAN's shifts by at most 0.01 eV, or 2% of their mean size. Between gases, such shifts were within about 5% of those of PySCF with all electrons, though each metal had only two or three gases. No larger cell was tried, and no second code has repeated a film.", "lab_check": "Against hydroxyls' measured O 1s shifts in eight crystalline hydroxides and oxyhydroxides, r²SCAN's were 14% (0.16 eV) off on average, mostly too small, which passes our bar of 25%. LAK's and HSE06's were 12% off. In amorphous InGaZnO₄, ZnGa₂O₄ and ZnAl₂O₄, seven separations of O 1s from a metal's line, less the same in that metal's own oxide, were 92% (0.23 eV) off in r²SCAN, which misses that bar, though the sources themselves scatter by 0.1 to 0.3 eV. The shifts of metal–metal bonds in GaSe and InSe had the right sign and were 33% too small, but are too few for a test. No shift at a vacancy or a hydride was checked.", "series": "XPS shifts: added H atoms in amorphous In–Ga–Zn oxide (In:Ga:Zn = 5:1:6)", "cell": {"name": "cell 6, site 120", "atoms_with_no_defect": "In30 Ga6 Zn36 O90", "side_Å": 12.75, "film's_density_g/cm³": 6.14}, "charge": "−1", "hydrogen_is": "H on metal", "atoms_within_4_Å_of_the_defect_or_described_below,_by_their_numbers_in_this_cell,_xyz_in_Å": "H 162: 0.00 0.00 0.00; Zn 46: 0.91 1.24 0.33; In 23: 1.28 -0.19 -2.24; O 148: -0.64 0.52 -2.49; O 120: -1.86 -1.81 -0.60; Zn 37: -1.44 -1.87 1.35; O 106: 2.06 0.39 1.75; O 73: 2.11 -1.61 -0.84; O 77: -1.31 -0.37 2.52; O 155: 2.22 1.42 -1.30; Ga 31: 2.81 -1.03 0.79; Zn 48: 0.52 0.34 3.04; In 10: 0.10 -3.02 -0.87; O 125: 0.39 3.11 0.44; O 90: 0.12 -3.00 1.28; Zn 55: -2.55 0.92 1.87; O 85: -2.48 2.18 0.34; In 4: -2.01 -1.18 -2.55; O 100: 0.16 -2.14 -2.79; Ga 34: -1.36 3.45 -0.23; Zn 45: 1.25 3.23 -1.50", "about_this_form": ["This form came from a search for H on metal, which usually isn't the lowest at this charge: in r²SCAN a hydroxyl beside a metal–metal bond is often lower.", "The film doesn't go back once this defect is undone, so its changes include a lasting rearrangement."], "atoms": [{"line": "O 1s of atom 106", "is": "the most changed O within 4 Å", "neighbours_(and_how_many_O_each_metal_has)": "Ga at 1.87 Å (4 O), Zn at 2.01 Å (4 O), Zn at 2.01 Å (3 O), Zn at 2.02 Å (4 O)", "from_the_defect_Å": 2.73, "in_the_perfect_film": "Ga at 1.82 Å (4 O), Zn at 1.93 Å (4 O), Zn at 1.98 Å (4 O)", "moved_from_there_Å": 0.16, "initial-state_shift_in_r²SCAN_eV": 0.51, "of_which_the_change_from_the_perfect_film_eV": 0.59, "shift_with_the_hole_eV": {"r²SCAN": 0.65, "LAK": 0.65, "HSE06": 0.65}}, {"line": "Zn 2p of atom 46", "is": "the nearest metal to an H on metal", "neighbours": "O at 1.94, 2.01 and 2.10 Å; H at 1.58 Å; nearest metal Zn at 2.73 Å", "from_the_defect_Å": 1.58, "in_the_perfect_film": "O at 1.88, 1.97, 2.02 and 2.09 Å; nearest metal Zn at 2.98 Å", "moved_from_there_Å": 1.9, "initial-state_shift_in_r²SCAN_eV": 0.58, "of_which_the_change_from_the_perfect_film_eV": 0.59, "shift_with_the_hole_eV": {"r²SCAN": 0.21, "LAK": 0.19, "HSE06": 0.15}}], "other_atoms_within_4_Å": {"columns": "the atom (and its neighbours), its distance from the defect in Å, its initial-state shift in r²SCAN, and the change in that from the perfect film, in eV", "rows": ["In 23 (5 O) 2.58 -0.03 -0.14", "O 148 (In3) 2.62 -0.52 -0.24", "O 120 (In2Zn2) 2.66 -0.27 0.06", "Zn 37 (4 O) 2.72 -0.03 0.03", "O 73 (In2Ga2) 2.78 0.71 -0.22", "O 77 (Zn4) 2.86 0.08 0.13", "O 155 (In2Zn2) 2.94 -0.12 -0.12", "Ga 31 (4 O) 3.09 0.27 0.23", "Zn 48 (4 O) 3.11 0.17 0.45", "In 10 (6 O) 3.15 0.04 0.04", "O 125 (GaZn3, was GaZn2) 3.16 0.25 0.43", "O 90 (InZn3) 3.26 -0.18 -0.10", "Zn 55 (4 O) 3.30 -0.28 0.21", "O 85 (InGaZn) 3.32 -0.07 0.21", "In 4 (6 O) 3.46 -0.12 -0.02", "O 100 (In4) 3.52 0.29 0.13", "Ga 34 (4 O) 3.71 0.16 0.18", "Zn 45 (5 O, was 4 O) 3.78 -0.03 -0.30"]}, "initial-state_shifts_in_r²SCAN_of_the_cell's_90_O": {"mean_change_from_the_perfect_film_of_the_10_within_4_Å_eV": 0.09, "greatest_eV": {"here": 0.82, "at_the_same_sites_in_the_perfect_film": 0.93}, "number_over_+0.8_eV": {"here": 1, "at_the_same_sites_in_the_perfect_film": 1}}, "rough_addition_to_the_shifts_beside_the_defect_if_it_were_alone,_with_no_background_or_free_carriers,_as_a_point_charge_in_the_film's_calculated_static_permittivity_eV": -0.19, "mean_seconds_for_one_hole_on_16_vCPUs,_with_the_last_two_starting_from_r²SCAN's_orbitals": {"the start in PBEsol": 214, "r²SCAN": 322, "LAK": 426, "HSE06": 2512}, "run_times": ["r²SCAN ground state, with core levels and field gradients, in VASP, 2 runs (162 to 163 atoms): 634 to 647 s each on 16 vCPUs (AMD EPYC, Intel Xeon).", "single points with a core hole in r²SCAN, then LAK, then HSE06, in VASP, 2 runs (163 atoms): 2,680 to 4,272 s each on 16 vCPUs (AMD EPYC, Intel Xeon).", "LAK ground state, with core levels and field gradients, in VASP (163 atoms): 957 s on 16 vCPUs (Intel Xeon).", "HSE06 ground state, with core levels and field gradients, in VASP (163 atoms): 3,759 s on 16 vCPUs (AMD EPYC)."]}